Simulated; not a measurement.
{"material": "amorphous SiO₂/largely crystalline HfO₂ with an oxide layer of 75% Y and 25% Mg", "family": "dipole layers between amorphous silica and largely crystalline hafnia", "design": {"dopant": "Mg", "codopant": "Y", "share": 75}, "added_cations_1e14_per_cm2": {"Mg": 1.81, "Y": 5.44}, "method": "Learned potentials made this structure. NEP89 quenched the two films, and PET-MAD relaxed them, and then, with every mass set to 25 u, melted the middle of the stack at 5000 K, held it at 3200 K for 4.5 ps, cooled it to 1400 K in 9 ps and then to 100 K, and relaxed it. r²SCAN at 500 eV (PAW, Γ point, dipole correction) then relaxed it for up to 12 steps, towards 0.12 eV/Å. Atoms tagged 0 stayed where the potentials put them, and those tagged 2 moved as one body. The undoped stacks' and crystalline oxides' values were calculated beforehand in the DFT code, with the same PAW files. A threshold shift is the vacuum step of a blank, which is the same stack with a layer of HfO₂, less this stack's.", "check_against_measurements": "This method missed its check: for six elements, differences between mean shifts were 0.32 V off, where 0.25 was allowed and predicting no change gives 0.44. That supports a large change's direction, and not its size. The other quantities are unchecked. Measured with Y alone, in other stacks: −0.14 V for 0.1 nm of its oxide, and −0.22 V for 0.7 nm (Zheng et al., IEEE Transactions on Electron Devices, 2022).", "limits": "There is no silicon channel, gate metal or fixed charge, and the layer was put at the interface by hand. The potentials have no explicit long-range electrostatics. PET-MAD's energies favour large dipoles more than r²SCAN's do, so it probably exaggerates differences between layers. The slab's free faces can set its gap. The melt's height is fixed by an assumed volume for each oxide, which the added thickness mostly repeats.", "note": "This is one small glass. Its step scatters from glass to glass by 0.6 to 1.2 V, depending on the layer, so only the mean of many is a prediction. A state's shares are as the DFT code divides it among the atoms, and another division would give other shares.", "zero_of_the_shifts": "The blank only adds HfO₂ to HfO₂, which should shift nothing, yet its vacuum step lies 0.26 ± 0.05 V from that of the stack with no layer, for an unknown cause. So the zero of these shifts is unsure by about that much, and those from the blank were mostly more negative than the measured ones.", "threshold_shift_of_all_cells_V": {"mean": -0.417, "standard_error": 0.074, "cells": 127, "mean_from_the_stack_with_no_layer": -0.151}, "r2SCAN": {"vacuum_step_hafnia_less_silica_eV": -2.814, "slab_gap_eV": 3.271, "highest_filled_state_shares": {"Si": 0.04, "O": 0.94, "Hf": 0.0, "Y": 0.0, "Mg": 0.01}, "lowest_empty_state_shares": {"Si": 0.0, "O": 0.39, "Hf": 0.61, "Y": 0.0, "Mg": 0.0}, "threshold_shift_V": 1.03, "largest_force_left_eV_per_angstrom": 0.097, "dopants": {"Mg": {"effective_coordination_number": 4.24, "oxygen_bond_angstrom": 1.979, "share_of_its_oxygens_on_Si": 0.75, "share_of_its_oxygens_on_Hf": 0.25}, "Y": {"effective_coordination_number": 5.19, "oxygen_bond_angstrom": 2.255, "share_of_its_oxygens_on_Si": 0.38, "share_of_its_oxygens_on_Hf": 0.62}}, "Si_O_Si_bridges": 42, "oxygens_on_one_Si": 12, "O_O_bonds": 0}, "structure_from_the_learned_potentials": {"cell_angstrom": [10.5, 10.5, 29.0], "elements": "Si Si Si O O Si O Si O O O O O Si O Si O Si O O O Si O O Si O O O O O Si Si Si O Si Si O Si O O O O Si O Si O O O O O Si Si O O O Si Si O O O Si O O Si O O O O O O O O O O Hf O Hf Hf Hf O O Hf O O O O O O Hf Hf O Hf Hf O O Hf Hf O O Hf Hf Hf O O O Hf O Hf O Hf Hf O O O O O Hf O O Hf O O O O O O O O O O Hf O O O O O Hf O O Hf O O O Hf O Y O O O Y O O Y O O Y O Y O Mg O Mg Y", "tags": "0111111110000101010111011111001000110011111001111100000000010000100101112111222211211221122121221212212121112212111211221111212112112221212222211111111111111111111", "positions_angstrom": [[6.223, 4.49, 6.644], [5.331, 4.393, 9.331], [8.75, 2.571, 11.143], [4.386, 2.438, 12.721], [0.194, 7.87, 11.442], [2.631, 5.12, 9.992], [1.174, 4.751, 9.421], [9.797, 7.651, 12.798], [3.426, 7.251, 12.783], [4.187, 0.811, 5.993], [7.568, 8.087, 6.095], [6.368, 3.982, 8.171], [7.666, 4.291, 5.896], [5.63, 6.969, 16.333], [9.73, 7.758, 7.576], [3.688, 1.08, 12.078], [4.166, 2.169, 8.187], [0.592, 0.898, 12.232], [9.373, 4.705, 7.83], [1.043, 3.327, 19.691], [2.511, 9.111, 11.11], [3.363, 7.732, 11.288], [4.89, 8.663, 6.448], [9.128, 6.216, 12.912], [7.16, 8.788, 12.032], [5.935, 5.728, 9.973], [7.315, 7.501, 11.04], [6.863, 10.002, 10.989], [3.679, 10.112, 8.286], [10.27, 10.38, 7.303], [7.436, 0.096, 9.576], [9.988, 9.17, 8.317], [6.169, 7.696, 6.904], [6.127, 0.39, 8.468], [6.101, 7.296, 9.986], [4.584, 3.84, 11.929], [9.416, 6.224, 5.546], [9.2, 7.764, 6.041], [9.529, 3.556, 10.123], [3.131, 4.397, 11.38], [10.442, 8.005, 14.263], [8.646, 8.904, 12.753], [0.997, 9.039, 10.601], [8.571, 9.499, 8.994], [10.389, 3.931, 8.842], [4.802, 8.03, 10.578], [8.121, 1.477, 10.074], [7.78, 3.317, 12.163], [3.798, 4.764, 8.885], [2.094, 1.472, 12.025], [9.216, 4.729, 6.2], [3.746, 9.859, 6.666], [6.428, 7.874, 8.527], [5.076, 3.48, 6.038], [2.205, 9.547, 6.126], [0.645, 10.102, 5.97], [0.906, 2.618, 6.301], [0.977, 9.071, 8.937], [0.717, 1.18, 5.498], [5.365, 3.371, 10.565], [3.995, 2.358, 6.567], [5.842, 6.102, 6.605], [2.51, 2.918, 6.175], [4.596, 0.791, 8.949], [4.269, 0.836, 10.553], [0.59, 2.769, 7.921], [10.373, 3.712, 5.624], [2.6, 6.704, 10.267], [10.183, 8.895, 5.275], [6.361, 6.458, 14.995], [3.863, 0.026, 13.294], [5.394, 4.897, 12.856], [9.83, 4.691, 21.903], [4.553, 0.577, 15.962], [10.164, 3.116, 15.773], [9.797, 6.208, 17.98], [1.081, 0.556, 22.196], [6.33, 8.464, 23.293], [2.826, 3.218, 23.295], [6.33, 9.938, 21.903], [2.053, 6.59, 17.813], [9.832, 2.155, 19.588], [6.329, 1.966, 21.71], [1.229, 0.842, 20.109], [2.836, 1.051, 17.986], [4.578, 1.921, 23.668], [1.08, 1.926, 23.668], [9.956, 3.366, 17.774], [6.334, 2.217, 19.545], [9.83, 3.22, 23.295], [2.831, 9.941, 21.909], [9.796, 7.227, 19.675], [6.327, 3.216, 23.294], [8.098, 3.296, 19.534], [1.08, 7.174, 23.669], [9.833, 8.469, 23.297], [4.677, 10.281, 17.791], [2.83, 1.968, 21.71], [6.139, 9.142, 18.72], [4.579, 0.554, 22.195], [4.577, 5.803, 22.188], [8.117, 10.048, 18.258], [6.333, 7.214, 21.706], [4.557, 6.391, 19.743], [8.076, 1.921, 23.666], [1.346, 10.207, 18.325], [8.023, 0.807, 20.056], [2.885, 2.313, 19.594], [8.081, 7.171, 23.662], [1.079, 5.808, 22.192], [6.516, 7.44, 19.602], [1.076, 4.368, 23.721], [1.365, 9.496, 16.44], [2.885, 3.887, 18.066], [0.564, 5.001, 16.123], [4.578, 4.362, 23.716], [1.046, 4.799, 18.127], [1.045, 6.003, 20.071], [9.836, 1.97, 21.711], [2.83, 8.467, 23.295], [3.239, 9.086, 18.688], [8.979, 8.943, 16.81], [6.538, 6.511, 17.744], [4.653, 3.444, 19.877], [8.078, 4.364, 23.717], [8.017, 6.051, 20.028], [9.832, 9.941, 21.908], [5.206, 8.544, 16.285], [7.071, 0.221, 14.599], [6.329, 4.688, 21.903], [2.606, 7.41, 19.505], [4.67, 0.864, 19.848], [4.581, 7.169, 23.662], [2.828, 7.218, 21.708], [9.84, 7.22, 21.709], [6.592, 0.964, 17.806], [8.078, 5.803, 22.19], [0.811, 8.548, 19.402], [2.826, 4.69, 21.906], [8.079, 0.553, 22.195], [4.582, 9.611, 23.72], [8.078, 9.613, 23.721], [1.082, 9.616, 23.725], [4.605, 4.834, 18.228], [0.244, 10.413, 10.998], [7.573, 4.95, 13.529], [8.14, 3.968, 15.509], [6.053, 8.499, 13.14], [8.325, 8.571, 19.641], [2.38, 0.49, 15.014], [0.524, 0.202, 13.691], [9.941, 0.558, 18.318], [0.39, 7.399, 16.252], [4.381, 5.964, 16.616], [9.912, 1.993, 12.163], [6.814, 1.926, 15.741], [6.107, 3.594, 17.738], [9.128, 10.04, 14.798], [1.333, 2.23, 15.504], [5.087, 6.768, 13.464], [8.96, 1.473, 15.9], [5.366, 9.791, 14.48], [8.063, 4.72, 17.8]]}, "structure_after_r2SCAN": {"cell_angstrom": [10.5, 10.5, 29.0], "elements": "Si Si Si O O Si O Si O O O O O Si O Si O Si O O O Si O O Si O O O O O Si Si Si O Si Si O Si O O O O Si O Si O O O O O Si Si O O O Si Si O O O Si O O Si O O O O O O O O O O Hf O Hf Hf Hf O O Hf O O O O O O Hf Hf O Hf Hf O O Hf Hf O O Hf Hf Hf O O O Hf O Hf O Hf Hf O O O O O Hf O O Hf O O O O O O O O O O Hf O O O O O Hf O O Hf O O O Hf O Y O O O Y O O Y O O Y O Y O Mg O Mg Y", "tags": "0111111110000101010111011111001000110011111001111100000000010000100101112111222211211221122121221212212121112212111211221111212112112221212222211111111111111111111", "positions_angstrom": [[6.223, 4.49, 6.644], [5.28, 4.364, 9.288], [8.775, 2.523, 11.12], [4.392, 2.46, 12.708], [0.21, 7.831, 11.226], [2.617, 5.121, 9.963], [1.147, 4.767, 9.438], [9.865, 7.574, 12.579], [3.391, 7.255, 12.774], [4.187, 0.811, 5.993], [7.568, 8.087, 6.095], [6.368, 3.982, 8.171], [7.666, 4.291, 5.896], [5.904, 7.018, 16.015], [9.73, 7.758, 7.576], [3.735, 1.115, 12.001], [4.166, 2.169, 8.187], [0.693, 0.944, 12.145], [9.373, 4.705, 7.83], [1.301, 3.331, 19.246], [2.522, 9.125, 11.101], [3.354, 7.734, 11.27], [4.89, 8.663, 6.448], [9.33, 6.09, 12.693], [7.179, 8.737, 11.937], [5.83, 5.712, 9.951], [7.298, 7.408, 11.0], [6.879, 9.966, 10.938], [3.679, 10.112, 8.286], [10.27, 10.38, 7.303], [7.438, 0.087, 9.536], [9.988, 9.17, 8.317], [6.169, 7.696, 6.904], [6.127, 0.39, 8.468], [6.063, 7.267, 9.954], [4.567, 3.852, 11.889], [9.416, 6.224, 5.546], [9.2, 7.764, 6.041], [9.523, 3.548, 10.126], [3.114, 4.403, 11.358], [10.588, 8.011, 13.966], [8.68, 8.783, 12.614], [1.025, 9.064, 10.554], [8.571, 9.499, 8.994], [10.389, 3.931, 8.842], [4.802, 8.033, 10.582], [8.165, 1.438, 10.061], [7.758, 3.177, 12.163], [3.749, 4.719, 8.84], [2.163, 1.541, 11.843], [9.216, 4.729, 6.2], [3.746, 9.859, 6.666], [6.428, 7.874, 8.527], [5.076, 3.48, 6.038], [2.205, 9.547, 6.126], [0.645, 10.102, 5.97], [0.906, 2.618, 6.301], [0.977, 9.071, 8.937], [0.717, 1.18, 5.498], [5.338, 3.355, 10.533], [3.995, 2.358, 6.567], [5.842, 6.102, 6.605], [2.51, 2.918, 6.175], [4.596, 0.791, 8.949], [4.355, 0.832, 10.537], [0.59, 2.769, 7.921], [10.373, 3.712, 5.624], [2.631, 6.704, 10.232], [10.183, 8.895, 5.275], [6.66, 6.544, 14.69], [3.916, 0.022, 13.165], [5.4, 4.914, 12.777], [10.101, 4.715, 21.473], [4.84, 0.665, 15.676], [10.353, 3.154, 15.291], [10.088, 6.222, 17.538], [1.352, 0.58, 21.766], [6.601, 8.488, 22.863], [3.097, 3.241, 22.865], [6.601, 9.962, 21.474], [2.385, 6.54, 17.406], [10.084, 2.189, 19.14], [6.6, 1.989, 21.28], [1.5, 0.865, 19.702], [3.042, 1.033, 17.551], [4.849, 1.945, 23.238], [1.351, 1.95, 23.238], [10.188, 3.39, 17.326], [6.604, 2.263, 19.119], [10.1, 3.243, 22.865], [3.102, 9.965, 21.479], [10.064, 7.214, 19.24], [6.598, 3.24, 22.865], [8.357, 3.325, 19.115], [1.351, 7.198, 23.239], [10.104, 8.492, 22.867], [4.942, 10.293, 17.464], [3.101, 1.992, 21.28], [6.404, 9.183, 18.402], [4.85, 0.578, 21.765], [4.848, 5.826, 21.758], [8.36, 10.071, 17.903], [6.604, 7.238, 21.276], [4.826, 6.378, 19.354], [8.346, 1.945, 23.236], [1.576, 10.172, 17.973], [8.293, 0.846, 19.657], [3.131, 2.311, 19.153], [8.352, 7.195, 23.232], [1.35, 5.831, 21.762], [6.808, 7.465, 19.214], [1.347, 4.392, 23.292], [1.62, 9.459, 16.12], [3.155, 3.846, 17.62], [0.815, 5.024, 15.685], [4.849, 4.386, 23.286], [1.316, 4.767, 17.656], [1.306, 5.991, 19.645], [10.107, 1.994, 21.282], [3.101, 8.49, 22.865], [3.498, 9.092, 18.345], [9.183, 8.962, 16.49], [6.815, 6.562, 17.38], [4.896, 3.456, 19.471], [8.349, 4.387, 23.288], [8.302, 6.059, 19.612], [10.103, 9.964, 21.478], [5.413, 8.573, 16.02], [7.265, 0.19, 14.293], [6.6, 4.712, 21.473], [2.883, 7.389, 19.093], [4.913, 0.886, 19.429], [4.852, 7.193, 23.232], [3.099, 7.242, 21.278], [10.111, 7.244, 21.279], [6.858, 0.994, 17.432], [8.349, 5.827, 21.761], [1.087, 8.521, 19.028], [3.097, 4.714, 21.476], [8.35, 0.576, 21.765], [4.853, 9.635, 23.29], [8.349, 9.636, 23.291], [1.353, 9.64, 23.295], [4.839, 4.832, 17.829], [0.259, 10.423, 10.979], [7.64, 5.007, 13.261], [8.323, 4.041, 15.191], [6.046, 8.487, 13.014], [8.606, 8.579, 19.26], [2.599, 0.603, 14.894], [0.732, 0.25, 13.595], [10.201, 0.572, 17.925], [0.755, 7.345, 15.826], [4.676, 5.965, 16.205], [9.983, 2.02, 12.157], [7.024, 1.954, 15.331], [6.358, 3.623, 17.357], [9.319, 10.022, 14.516], [1.583, 2.384, 15.216], [5.096, 6.77, 13.351], [9.18, 1.527, 15.506], [5.508, 9.85, 14.253], [8.325, 4.757, 17.365]]}, "run_times": ["melt and quench of 2 cells with the learned potential PET-MAD, 64 runs (163 atoms): 2,088 to 6,359 s each on 4 vCPUs (AMD EPYC, Intel Xeon).", "r²SCAN relaxation, 127 runs (163 atoms): 118 to 863 s each on 16 vCPUs (AMD EPYC, Intel Xeon).", "HSE06 single point, 4 runs (163 atoms): 732 to 803 s each on 16 vCPUs (AMD EPYC, Intel Xeon)."]}